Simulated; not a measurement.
{"material": "amorphous Ti₈₂Bi₁₈ oxide", "nominal_atomic_percent": {"Bi": 6.19, "O": 65.64, "Ti": 28.18}, "how_its_cells_were_made": "The learned potential PET-MAD-S 1.6 cooled 6 melts of about 99 atoms (starting temperature 2900 to 3500 K) at 64 to 77 K/ps, with its pressure corrected to DFT's, to 45% of their starting temperature, and then to 300 K in a few ps. VASP, in r²SCAN+rVV10 without spin, then relaxed each glass's atoms and volume at 0 K. Springs kept the hot anions from pairing. So fast a quench leaves more disorder than a real glass has, and the composition may really crystallise or unmix.", "cell": "Number 1 of 6. One cell's values scatter about the glass's.", "atoms_in_the_cell": {"Bi": 6, "O": 65, "Ti": 28}, "structure": {"method": "A learned potential's quench, last relaxed in r²SCAN+rVV10 by our DFT code.", "cubic_cell_side_angstrom": 10.574, "positions_angstrom": {"Bi": [[8.77, 9.7, 2.27], [9.67, 8.83, 9.45], [5.38, 3.88, 5.73], [3.99, 0.35, 9.21], [5.7, 7.17, 9.72], [4.64, 5.71, 2.37]], "O": [[3.85, 3.44, 10.04], [3.76, 4.75, 6.91], [2.14, 5.29, 10.08], [9.91, 7.47, 6.92], [5.71, 2.76, 7.63], [10.24, 0.11, 8.45], [2.14, 3.6, 5.12], [3.62, 6.88, 8.84], [9.99, 3.06, 8.84], [7.85, 9.15, 4.25], [0.21, 3.92, 0.56], [3.92, 5.85, 4.57], [7.84, 9.91, 10.56], [4.04, 7.23, 0.74], [6.05, 1.7, 0.18], [2.3, 0.73, 7.76], [1.32, 7.19, 1.27], [7.2, 4.72, 6.85], [1.88, 3.3, 7.95], [1.12, 7.96, 8.91], [7.26, 7.31, 7.86], [7.81, 1.19, 8.39], [5.97, 10.47, 5.97], [8.37, 9.53, 6.95], [10.4, 8.7, 3.61], [0.72, 9.15, 5.91], [9.79, 4.72, 6.04], [3.73, 1.9, 3.35], [5.62, 0.22, 2.96], [1.34, 5.69, 7.23], [6.31, 5.51, 0.78], [9.46, 5.35, 8.42], [5.08, 7.82, 3.27], [0.12, 9.75, 0.55], [8.29, 3.81, 4.14], [6.29, 2.09, 4.53], [8.31, 7.0, 5.24], [8.29, 2.36, 6.35], [8.65, 1.46, 2.79], [9.64, 6.11, 2.85], [2.79, 7.37, 6.21], [9.29, 1.66, 0.32], [3.64, 0.82, 0.87], [3.58, 9.77, 4.92], [8.83, 6.21, 0.14], [4.02, 1.87, 5.91], [5.39, 9.29, 8.41], [0.99, 1.71, 1.99], [7.52, 3.59, 9.69], [5.34, 5.1, 9.14], [0.22, 2.03, 6.77], [1.01, 5.88, 4.39], [1.67, 1.76, 10.22], [2.72, 9.45, 10.23], [6.7, 5.77, 3.37], [1.65, 1.08, 4.73], [2.54, 3.92, 2.09], [5.29, 3.44, 1.75], [5.7, 7.86, 5.69], [1.92, 10.08, 2.57], [8.52, 4.04, 1.45], [9.31, 0.41, 5.13], [2.32, 7.95, 3.75], [7.64, 7.76, 2.12], [0.14, 3.42, 3.43]], "Ti": [[8.08, 2.08, 4.46], [4.96, 0.66, 4.69], [1.71, 0.09, 0.94], [2.5, 7.47, 10.39], [7.73, 1.08, 10.19], [2.46, 5.44, 5.61], [3.99, 7.89, 4.8], [5.72, 3.74, 10.57], [0.17, 4.14, 7.48], [3.5, 4.96, 8.73], [6.83, 7.56, 3.95], [7.99, 5.9, 1.77], [9.2, 0.81, 6.87], [1.97, 2.57, 3.39], [9.8, 2.61, 1.81], [8.39, 6.17, 7.01], [4.91, 1.52, 1.91], [7.38, 3.09, 7.87], [9.25, 4.46, 10.19], [2.08, 3.64, 0.39], [6.47, 9.03, 6.98], [1.17, 7.62, 7.14], [0.77, 1.62, 8.66], [2.25, 2.0, 6.32], [9.33, 8.73, 5.45], [1.74, 9.75, 4.36], [0.78, 7.18, 2.99], [9.86, 4.82, 4.19]]}}, "density": {"method": "The volume that VASP's r²SCAN+rVV10 gave after the learned potential's quench.", "known_error": "It was 4% from the measured density (root mean square) in 45 oxide glasses and dense films.", "g_per_cm3": 5.1}, "thermal_conductivity": {"method": "Calculated by the harmonic theory of Allen and Feldman, in r²SCAN+rVV10 without spin, by our plane-wave PAW DFT code. That relaxed the cell's atoms again at its volume, to 0.003 eV/Å, and found its force constants by perturbation theory, at 500 eV and Γ. They were interpolated to 4×4×4 wavevectors, with the long-ranged forces of the Born charges. A mode's diffusivity sums its couplings to the others by the heat flux, and we gave that sum's delta function a Gaussian's standard deviation of 1.2 meV, which is four spacings of the lower half of the modes. The modes have Bose–Einstein statistics, and the structure is frozen at every temperature. Anharmonicity, the long free paths of sound waves, any electrons' heat and a film's interfaces are left out.", "known_error": "It usually reads low, and it failed its check on films. For about 55 bulk oxide glasses at room temperature, it gave a median 0.8 of the measured value, and 0.65 to 1.1 for eight in ten. About a quarter of those were measured as diffusivities, which we multiplied by our own heat capacities. For 19 oxide and nitride films the median was 0.8 too, but that range was 0.5 to 1.6, and it predicted the changes between one laboratory's films no better than assuming none. In–Zn and In–Ga–Zn oxides read 0.45 to 0.75, and no oxide of Hf or Zr could be checked. Other temperatures are nearly unchecked, and the cold values can be much lower still, as Si₃N₄'s was at 100 K.", "at_300_k_w_per_m_k": 1.03, "along_x_y_and_z_at_300_k_w_per_m_k": [1.01, 0.939, 1.14], "by_temperature_w_per_m_k": {"100 K": 0.429, "150 K": 0.659, "200 K": 0.828, "250 K": 0.946, "300 K": 1.03, "400 K": 1.13, "500 K": 1.19, "600 K": 1.23}}, "dielectric_response": {"method": "Perturbation theory in r²SCAN+rVV10 by our DFT code, on a shifted 2×2×2 mesh, with the ions' part from the harmonic modes at Γ. One soft mode can dominate that part in a cell.", "known_error": "These weren't themselves checked against measurements. In 356 oxide cells both constants were a median 2% above those of a method in VASP, whose static constant erred by about 25% against measured oxides. That one was 1.6 to 1.8 times too high for five of nine films with much La or Zr, and only 0.4 to 0.6 of the four highest measured constants, those of Nb₂O₅, SrTa₂O₆, LaLuO₃ and a bismuth borate.", "electronic_dielectric_constant": 5.79, "static_dielectric_constant": 34.5, "mean_born_charges_e": {"Bi": 4.74, "O": -2.73, "Ti": 5.32}}, "run_times": ["r²SCAN+rVV10 relaxation, perturbation theory with a field and Allen–Feldman sums in our DFT code (99 atoms): 385 s on 16 vCPUs (AMD EPYC)."]}